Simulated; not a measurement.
{"formula": "Hf3Fe4Ge4", "space_group": "Immm", "property": "altermagnetism and spin splitting", "method": {"name": "r²SCAN", "program": "The DFT code and BoltzTraP2 26.3.1", "known_error": "Its classing of a given order agreed with a second analysis for all 137 antiferromagnets in our tests, and r²SCAN overstated the largest splitting by 40% in the one metal that we set against photoemission (Yang et al., arXiv:2405.12575)."}, "notes": ["The remaining notes are on the crystal's structure and ground state.", "r²SCAN puts the magnetic metals Cr, Fe and Co too low in energy beside many of their compounds, so one that has been made can seem unstable, most of all where that element is among its competing phases.", "r²SCAN can give a metal moments that are too large, or that the real one lacks, and can choose the wrong order."], "values": {"is_altermagnet": true, "largest_spin_moment_within_a_sphere_μB": 2.39, "wave_type": "d", "mean_splitting_in_the_top_1_eV_of_filled_states_eV": 0.072, "mean_splitting_in_the_bottom_1_eV_of_empty_states_eV": 0.086, "largest_splitting_in_those_filled_states_eV": 0.427, "largest_spin_polarisation_of_a_current_percent": 25, "is_clearly_below_other_sorts_of_order": null, "best_other_order_less_best_altermagnet_meV_per_magnetic_atom": 12}, "structure": {"cell": {"a": 3.692, "b": 6.982, "c": 13.149}, "sites": [["Hf", "2a", 0, 0, 0], ["Hf", "4j", 0.5, 0, 0.3773], ["Fe", "8l", 0, 0.2949, 0.3234], ["Ge", "4h", 0, 0.1992, 0.5], ["Ge", "4i", 0, 0, 0.2172]], "relaxed_in": "r²SCAN", "starting_structure": "a calculated one from the Alexandria database"}, "ground_state": {"method": "r²SCAN", "program": "dft", "energy_above_hull_meV_per_atom": 57, "magnetic_order": "antiferromagnetic"}, "notes_on_the_results": {"notes": ["In the calculated order, spins are parallel out to 2.74 Å, and opposed in all of the Fe–Fe pairs at 2.86 Å and in none at 3.69 Å. The real crystal's pattern can be another.", "It is an altermagnet, of d-wave type. No translation or inversion takes one spin's atoms to the other's, but a twofold rotation does. So the two spins' bands are split, with a sign that changes across two surfaces through Γ. Of the orders that were searched, the best that isn't an altermagnet lies 12 meV per Fe higher. An order that alternates from cell to cell is no altermagnet. For each of the 4 distinct ways to double the cell, the one that is most like this order was also run, with no atom moved from this order's own relaxed structure. The lowest of those, which alternates across the (001) planes, lies 24 meV per Fe higher. The energy that is given for the best other order counts the lowest of the doubled cells too.", "The splittings leave out spin–orbit coupling, and are between each band and the same band of the other spin at its k-point. A mean splitting is over a mesh of 1,009 k-points that is skewed to keep off the planes where symmetry allows no splitting. The largest splitting found in the top 1 eV of the filled states is 0.43 eV, between 0.00 and +0.42 eV from the Fermi level, at a point near k = (0.3, 0.17, 0.4). Bands are paired in order of energy, which understates a splitting where they cross. By BoltzTraP2, at 300 K and with one relaxation time for both spins, a current is polarised by up to 25%, one way roughly along [0 2 1] and the other way roughly along [0 2 −1]. Here k is in the reciprocal axes of the conventional cell."]}, "run_times": {"this_property": ["r²SCAN single point with band energies (11 atoms, 540 k-points, bands at 504 k-points, spin-polarised): 57 s on 16 vCPUs (Intel Xeon).", "BoltzTraP2, band interpolation and Boltzmann transport for one spin (11 atoms, 7 bands, 348 irreducible k-points): 3 s on 16 vCPUs (AMD EPYC).", "r²SCAN single point, 5 runs (spin-polarised): from 54 s to 4.9 min (both of those: 22 atoms, 180 k-points) on 16 vCPUs, summing to 11 min.", "Together these used 3.1 vCPU-hours."]}}